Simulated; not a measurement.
{"formula": "CsNaPtBi2", "space_group": "Cmcm", "property": "refractive index and optical absorption", "method": {"name": "r²SCAN with spin–orbit coupling, by independent particles, with the shift that would give HSE06's gap without the coupling, and without excitons, local fields or phonons", "program": "dft", "known_error": "In our tests it missed 15 measured gaps of compounds of Tl, Pb or Bi by 0.4 eV on average, mostly too low, and eight refractive indices were 4% too high."}, "notes": ["Each transition is smeared by 0.1 eV, which limits how well an onset is placed.", "The onsets share the error of HSE06's gap. In our tests on nine compounds of Pd, Pt or Ir without moments, none an oxide, fluoride or chloride, HSE06 missed the measured gap by 0.3 eV on average, either way.", "The remaining notes are on the crystal's structure and ground state.", "Without spin–orbit coupling, the gap in r²SCAN+rVV10 of a compound of Pb, Bi or Po can be far wider than the real one, as it is in PbTe and Bi₂Te₃."], "values": {"refractive_index_at_long_wavelengths": 3.8, "electronic_permittivity": 14.5, "refractive_index_at_589_nm": 3.15, "refractive_index_at_589_nm_by_polarisation": {"along a": 2.94, "along b": 3.43, "along c": 3.13}, "birefringence_at_long_wavelengths": 0.431, "birefringence_at_589_nm": 0.484, "abbe_number": null, "onset_of_direct_absorption_at_1_per_μm_eV": 0.98, "onset_above_band_gap_eV": 0.2, "onset_of_direct_absorption_at_10_per_μm_eV": 1.2, "direct_absorption_at_589_nm_per_μm": 49, "efficiency_of_an_ideal_solar_cell_0.5_μm_thick_by_direct_absorption_percent": 22.2}, "structure": {"cell": {"a": 7.333, "b": 13.747, "c": 6.517}, "sites": [["Cs", "4c", 0, 0.3914, 0.25], ["Na", "4c", 0, 0.8225, 0.25], ["Pt", "4a", 0, 0, 0], ["Bi", "8g", 0.2029, 0.1197, 0.25]], "relaxed_in": "r²SCAN+rVV10", "starting_structure": "a calculated one, made by putting other elements into a structure from the Materials Project or the Crystallography Open Database and relaxing it with the learned potential PET-OMat"}, "ground_state": {"method": "r²SCAN+rVV10", "program": "dft", "energy_above_hull_meV_per_atom": 30, "magnetic_order": "none"}, "notes_on_the_results": {"notes": ["Every transition is moved up by 0.45 eV, which without the coupling would make the least direct gap 0.88 eV, as in HSE06. The coupling widens r²SCAN's least direct gap by 0.09 eV, to 0.52 eV, which the shift makes 0.97 eV. It widens r²SCAN's band gap by 0.07 eV, and the same change turns the 0.71 eV in HSE06 into 0.78 eV.", "Some polarisation reaches 1 per μm at 0.97 eV, and at 1.07 eV all of them do, a spread of 0.10 eV. By axis, it is first reached at 0.97 eV along a, 1.07 eV along b and 0.97 eV along c.", "Up to 8 eV, the mean ε₂, smoothed by 0.1 eV, has a peak of 21 at 1.5 eV.", "Light of 589 nm lies above the direct gap, so the index there is the real part of a complex one, which we haven't tested and which can change fast with the wavelength. The mean index doesn't rise from 656 nm to 486, where it is 3.34 and 2.64, so it has no Abbe number.", "Sunlight (AM1.5G) offers 55.7 mA/cm² above the band gap of 0.78 eV, of which a film 500 nm thick on a mirror, with no reflection at its front, absorbs 48.8 by direct transitions. With only the radiative loss of a perfect absorber with that gap, a film's efficiency would be 22.2%.", "Without the coupling, by the same functional and shift, absorption would reach 1 per μm at 1.06 eV, which is 0.35 eV above its band gap of 0.71 eV; the spread between polarisations would be 0.11 eV; at 589 nm the absorption would be 58 per μm and the index 3.42; a film's efficiency would be 18.4%.", "HSE06's own gap with the coupling is 0.65 eV, where this spectrum takes 0.78."]}, "run_times": {"this_property": ["r²SCAN single point, 2 runs (10 atoms): 13 s (36 k-points) and 27 s (120 k-points) on 4 vCPUs (Intel Xeon).", "r²SCAN single point with band energies (10 atoms, 96 k-points, bands at 93 k-points): 19 s on 16 vCPUs (Intel Xeon).", "r²SCAN single point with band energies, 3 runs (10 atoms, 96 k-points): from 13 s (bands at 10 k-points) to 30 s (bands at 41 k-points) on 4 vCPUs (Intel Xeon), summing to 71 s.", "HSE06 single point with band energies (10 atoms, 48 k-points, bands at 5 k-points): 58 s on 16 vCPUs (Intel Xeon).", "r²SCAN+SOC single point with band energies (10 atoms, 48 k-points, with a search for the band edges over many further k-points): 20 s on 16 vCPUs (Intel Xeon).", "r²SCAN+SOC ground state and band symmetries (10 atoms, 4×4×4 k-mesh): 2.0 min on 16 vCPUs (Intel Xeon).", "r²SCAN+SOC single point with independent-particle optics (10 atoms, 64 k-points, 1,728-point k-mesh for the optics, 266 bands): 6.9 min on 16 vCPUs (AMD EPYC).", "r²SCAN single point with independent-particle optics (10 atoms, 64 k-points, 1,728-point k-mesh for the optics, 133 bands): 55 s on 16 vCPUs (Intel Xeon).", "r²SCAN single point with independent-particle optics (10 atoms, 96 k-points, 48-point k-mesh for the optics, 133 bands, k·p interpolation between the k-points): 89 s on 4 vCPUs (Intel Xeon).", "Together these used 3.3 vCPU-hours."]}}